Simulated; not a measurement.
{"formula": "SiAs2", "space_group": "Pnma", "property": "relaxed structure and formation energy", "method": {"name": "r²SCAN+rVV10", "program": "dft", "known_error": "On layered crystals in our tests, it missed measured formation enthalpies by 0.08 eV per atom and volumes by 1.9% on average. Its competing phases and elements may have used any of our builds. Put on one zero, their energies agreed within 0.13 meV per atom in nine of ten, but about one magnetic run in fifty ended in another state."}, "notes": ["A learned potential took the relaxation's first steps, and DFT finished it. No distortion of lower symmetry was looked for, except any that an order of spins or orbitals brings, so the crystal may be unstable against one.", "The hull is built from a list of measured and predicted phases of these elements, in the same method. Most of those were relaxed by a learned potential and then loosely by DFT, which in a few left the potential's cell as it was.", "A label such as As1 counts that element's sites, in the structure's order."], "caution": "Some of these results are doubtful; see the notes after them.", "values": {"formation_energy_eV_per_atom": -0.017, "energy_above_hull_meV_per_atom": 87, "cohesive_energy_eV_per_atom": 3.66, "band_gap_eV": 0.84, "gap_is_direct": false, "least_direct_gap_eV": 0.98, "density_g_per_cm3": 4.2, "volume_Å3_per_atom": 23.45, "magnetic_order": "none", "dimensions_of_bonding": 2, "is_polar": false, "nearest_neighbours_Å": {"Si–As": 2.38}, "neighbours": {"Si": "4 As (3 at 2.38 and 1 at 2.42 Å) [SiAs₄ tetrahedron, angles 100 to 117°]", "As1": "3 Si (2 at 2.38 and 1 at 2.42 Å)", "As2": "1 Si at 2.38 Å and 2 As at 2.50 Å"}, "shortest_distances_of_other_pairs_Å": {"Si–Si": 3.0}, "lowest_mixture_of_other_formulas": [{"formula": "SiAs", "space_group": "Cmc2_1", "share_of_atoms": 0.667, "formation_energy_eV_per_atom": -0.113, "structure_is_by_analogy": true}, {"formula": "As", "share_of_atoms": 0.333}], "energy_above_that_mixture_meV_per_atom": 59}, "measured": ["Measured on SiAs2 (Pbam): density 4.3 g/cm³.", "Measured on SiAs2 (Pbam): formation enthalpy -11.1 kJ/mol (298 K, direct synthesis drop calorimetry).", "Measured on SiAs2 (Pa-3): volume 18.21 Å³/atom (diffraction)."], "structure": {"cell": {"a": 6.855, "b": 3.66, "c": 11.218}, "sites": [["Si", "4c", 0.1464, 0.25, 0.0572], ["As", "4c", 0.0243, 0.25, 0.855], ["As", "4c", 0.4915, 0.25, 0.0759]], "relaxed_in": "r²SCAN+rVV10", "before_relaxation": {"source": "a calculated one from the Alexandria database", "space_group": "Pnma", "cell": {"a": 7.041, "b": 3.676, "c": 12.246}, "sites": [["Si", "4c", 0.146, 0.25, 0.0486], ["As", "4c", 0.0155, 0.25, 0.864], ["As", "4c", 0.4856, 0.25, 0.0701]]}}, "notes_on_the_results": {"notes": ["Through its 4 As, Si shares edges with 2 Si, and corners with 2 Si (Si–As–Si 100°).", "The strongest bonds, judged by their lengths, form layers, and the shortest contact between those is As–As at 3.63 Å.", "The formation energy is relative to diamond Si and grey As.", "The crystal lies 87 meV per atom above another structure of this formula, one from the Materials Project in space group Pbam. That structure has a formation energy of −0.104 eV per atom and 23.2 Å³ per atom, and is listed with 24 atoms in its primitive cell. On its own mesh of k-points, that structure's gap is 1.2 eV in r²SCAN+rVV10. The Materials Project or the COD lists a sample in that space group.", "No moments survive from a start with parallel spins.", "The band gap is indirect, from the zone-boundary point k = (0.5, 0, 0.5) to a point near k = (0.1, 0, 0.34). The least direct gap lies at a point near k = (0.16, 0, 0.45). Here k is in the reciprocal axes of the conventional cell.", "At its size, the gap in r²SCAN+rVV10 is typically 20 to 40% too narrow, by our tests, and can be under half the real one."]}, "run_times": {"relaxation_and_ground_state": ["The learned potential PET-MAD, first guess at the structure, which DFT may not use (12 atoms): 16 s on 4 vCPUs (AMD EPYC).", "r²SCAN+rVV10 single point (12 atoms, 36 k-points, spin-polarised): 20 s on 4 vCPUs (Intel Xeon).", "r²SCAN+rVV10 relaxation (12 atoms, 36 k-points, 9 steps): 30 s on 4 vCPUs (Intel Xeon).", "r²SCAN+rVV10 relaxation (12 atoms, 150 k-points, 4 steps): 19 s on 16 vCPUs (Intel Xeon).", "r²SCAN+rVV10 single point with band energies, 2 runs (12 atoms, 36 k-points): 6 s (bands at 74 k-points) and 9 s (bands at 39 k-points) on 16 vCPUs.", "r²SCAN+rVV10 single point with band energies (12 atoms, 36 k-points, bands at 36 k-points): 31 s on 4 vCPUs (Intel Xeon).", "Together these used 16 vCPU-minutes."]}}